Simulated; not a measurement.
{"material": "amorphous Ge₂₈Si₂₃Se₄₉", "nominal_atomic_percent": {"Ge": 28.0, "Se": 49.0, "Si": 23.0}, "how_its_cells_were_made": "A learned potential (a NEP) cooled 6 melts of about 100 atoms (starting temperature 1200 K) at 0.7 K/ps, under 0.3 GPa, and another, PET-MAD, annealed them. VASP, in r²SCAN+rVV10 without spin, then relaxed each glass's atoms and volume at 0 K. The melts were cooled under a load, which was chosen to bring six trial glasses near their measured densities. So fast a quench leaves more disorder than a real glass has, and the composition may really crystallise or unmix.", "cell": "Number 3 of 6. One cell's values scatter about the glass's.", "atoms_in_the_cell": {"Ge": 28, "Se": 49, "Si": 23}, "structure": {"method": "A learned potential's quench, last relaxed in r²SCAN+rVV10 by our DFT code.", "cubic_cell_side_angstrom": 14.133, "positions_angstrom": {"Ge": [[12.98, 13.92, 2.73], [9.74, 4.71, 3.43], [1.66, 12.23, 0.45], [5.29, 10.09, 14.1], [7.95, 3.84, 13.91], [9.96, 3.6, 1.28], [2.74, 10.45, 10.82], [6.16, 9.26, 3.01], [3.13, 10.0, 5.71], [9.33, 8.35, 0.98], [6.72, 8.24, 0.83], [6.93, 13.7, 2.96], [8.46, 10.1, 2.64], [6.38, 3.25, 10.5], [10.28, 0.9, 4.67], [8.48, 13.29, 4.79], [3.64, 6.16, 8.31], [12.65, 10.36, 10.59], [7.32, 1.98, 12.37], [9.71, 1.3, 2.25], [4.67, 12.99, 3.41], [2.1, 6.21, 12.11], [1.2, 7.85, 13.62], [11.75, 10.25, 12.98], [7.87, 12.18, 1.36], [4.38, 3.32, 12.44], [3.19, 10.37, 1.2], [4.13, 10.61, 3.45]], "Se": [[4.95, 8.13, 5.49], [6.56, 12.01, 13.51], [2.32, 8.16, 8.66], [12.49, 12.62, 13.13], [0.96, 5.24, 3.45], [13.49, 3.88, 10.73], [7.55, 2.9, 6.11], [1.09, 8.87, 4.74], [5.64, 4.44, 0.5], [11.9, 6.18, 13.29], [0.99, 9.92, 12.53], [2.57, 4.14, 9.02], [13.92, 5.94, 6.77], [7.35, 1.84, 2.45], [3.33, 0.07, 5.01], [6.01, 1.21, 9.26], [12.65, 8.43, 9.07], [0.69, 12.19, 3.07], [7.38, 6.2, 7.12], [7.08, 11.86, 9.64], [1.9, 1.33, 12.43], [5.48, 6.5, 9.81], [8.06, 9.8, 6.37], [12.76, 2.39, 13.87], [8.75, 0.16, 11.91], [2.2, 13.99, 8.9], [10.42, 11.02, 9.87], [12.53, 9.52, 1.06], [1.73, 4.46, 13.78], [4.52, 4.42, 4.99], [11.47, 10.62, 4.85], [10.75, 4.22, 7.02], [5.27, 1.22, 13.23], [9.64, 0.47, 8.44], [0.51, 1.69, 2.9], [6.77, 13.3, 6.43], [9.95, 13.35, 1.04], [12.72, 0.12, 9.86], [4.78, 9.25, 11.79], [7.59, 5.77, 3.4], [9.44, 9.84, 13.1], [3.42, 13.95, 1.49], [8.11, 5.89, 12.61], [3.44, 12.52, 12.07], [2.8, 7.99, 1.24], [8.7, 3.82, 9.84], [11.43, 6.39, 3.78], [13.81, 1.32, 6.52], [13.95, 11.72, 7.37]], "Si": [[13.25, 7.41, 0.58], [9.21, 10.97, 4.73], [9.75, 3.14, 5.28], [11.92, 12.24, 6.41], [13.62, 12.59, 11.16], [0.04, 13.87, 8.13], [4.46, 6.91, 11.84], [10.21, 12.4, 8.04], [1.32, 6.71, 5.23], [0.38, 3.03, 12.57], [12.12, 4.42, 0.62], [6.71, 4.98, 5.32], [1.67, 13.56, 11.1], [0.31, 7.07, 8.71], [6.09, 6.43, 13.54], [13.14, 5.8, 2.34], [3.63, 6.33, 5.89], [8.59, 4.35, 7.73], [8.01, 11.76, 7.56], [0.99, 5.35, 10.16], [7.83, 14.07, 9.8], [12.45, 0.0, 5.15], [1.9, 14.13, 3.24]]}}, "density": {"method": "The volume that VASP's r²SCAN+rVV10 gave after the learned potential's quench.", "known_error": "It was about 4% under the measured density in 32 chalcogenide glasses and films.", "g_per_cm3": 3.85}, "thermal_conductivity": {"method": "Calculated by the harmonic theory of Allen and Feldman, in r²SCAN+rVV10 without spin, by our plane-wave PAW DFT code. That relaxed the cell's atoms again at its volume, to 0.003 eV/Å, and found its force constants by perturbation theory, at 300 eV and Γ. They were interpolated to 4×4×4 wavevectors, with the long-ranged forces of the Born charges. A mode's diffusivity sums its couplings to the others by the heat flux, and we gave that sum's delta function a Gaussian's standard deviation of 0.5 meV, which is four spacings of the lower half of the modes. The modes have Bose–Einstein statistics, and the structure is frozen at every temperature. Anharmonicity, the long free paths of sound waves, any electrons' heat and a film's interfaces are left out.", "known_error": "It usually reads low, and it failed its check on changes. For about 35 chalcogenide glasses and films at room temperature, it gave a median of about 0.75 of the measured value, and 0.6 to 1.15 for eight in ten. Most bulk selenides read about 0.7, as did Ge₂Sb₂Te₅, the best-measured film, while one laboratory's films and two Te-rich glasses mostly read high. It followed the changes among bulk Ge–Ga–Se glasses, but among like tellurides it did worse than assuming none. Other temperatures are unchecked, and many such glasses soften or crystallise below 600 K.", "at_300_k_w_per_m_k": 0.17, "along_x_y_and_z_at_300_k_w_per_m_k": [0.16, 0.16, 0.19], "by_temperature_w_per_m_k": {"100 K": 0.146, "150 K": 0.159, "200 K": 0.165, "250 K": 0.168, "300 K": 0.17, "400 K": 0.172, "500 K": 0.173, "600 K": 0.173}}, "dielectric_response": {"method": "Perturbation theory in r²SCAN+rVV10 by our DFT code, on one shifted k-point, with the ions' part from the harmonic modes at Γ. One soft mode can dominate that part in a cell.", "known_error": "These weren't checked against measurements, and defect levels in a quenched cell's gap can inflate them. In 99 chalcogenide cells the electronic constant was a median 6% above that of a method in VASP, and the static one 9%.", "electronic_dielectric_constant": 7.91, "static_dielectric_constant": 12.5, "mean_born_charges_e": {"Ge": 1.14, "Se": -1.51, "Si": 1.82}}, "run_times": ["r²SCAN+rVV10 relaxation, perturbation theory with a field and Allen–Feldman sums in our DFT code (100 atoms): 930 s on 16 vCPUs (AMD EPYC)."]}